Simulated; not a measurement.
{"formula": "RbSb", "space_group": "P2_12_12_1", "property": "relaxed structure and ground state", "method": {"name": "LAK", "program": "VASP 6.6.1", "in_general": "The crystal is relaxed with density functional theory in VASP, a plane-wave PAW code, using LAK, a meta-GGA functional, with spin. DFT starts from a learned potential's guess (PET-MAD or PET-OMat) where that lies near the starting structure, and from the starting structure too where the guess goes far. A few collinear magnetic orders are tried wherever a moment survives, and the relaxation keeps the starting symmetry unless such an order lowers it. All this is at 0 K, for perfectly ordered crystals, without zero-point energy, spin–orbit coupling, a Hubbard U or long-range dispersion forces. VASP gives the energies, forces and stresses, and our own optimiser moves the atoms and the cell, with the stress corrected for the finite cutoff."}, "structure": {"cell": {"a": 7.312, "b": 7.559, "c": 12.999}, "sites": [["Rb", "4a", 0.1009, 0.1021, 0.4187], ["Rb", "4a", 0.1675, 0.3318, 0.7853], ["Sb", "4a", 0.1011, 0.5529, 0.5323], ["Sb", "4a", 0.167, 0.1735, 0.1198]], "relaxed_in": "LAK", "starting_structure": "a measured one from the Crystallography Open Database", "before_relaxation": {"space_group": "P2_12_12_1", "cell": {"a": 7.197, "b": 7.315, "c": 12.815}, "sites": [["Rb", "4a", 0.0926, 0.1028, 0.4169], ["Rb", "4a", 0.1744, 0.3443, 0.7866], ["Sb", "4a", 0.0897, 0.5551, 0.5341], ["Sb", "4a", 0.174, 0.1701, 0.1194]]}}, "values": {"volume_Å3_per_atom": 44.91, "density_g_per_cm3": 3.83, "formation_energy_eV_per_atom": -0.55, "band_gap_eV": 0.78, "least_direct_gap_eV": 0.78, "magnetic_order": "none"}, "measured": ["Measured at an unlisted temperature: a = 7.197 Å, b = 7.315 Å and c = 12.815 Å (Zeitschrift für Naturforschung B 34, 1678, 1979; COD 7221396). The relaxed volume is 6.5% larger. In the measured cell, the relaxed fractional coordinates put every atom within 0.11 Å of its measured place."], "notes_on_the_results": {"notes": ["Relaxed RbSb: space group P2_12_12_1, 16 atoms in the primitive cell, 44.91 Å³ per atom, 3.83 g/cm³", "Neighbours: Rb1 has 6 Sb at 3.71 to 3.95 Å and 2 Rb at 4.08 and 4.16 Å [1 more Sb at 4.41 Å]. Rb2 has 8 Sb (5 at 3.72 to 3.86 and 3 at 4.48 to 4.55 Å) and 4 Rb (1 at 4.08, 1 at 4.16 and 2 at 4.60 Å). Sb1 has 2 Sb at 2.91 and 2.93 Å (116° apart) and 6 Rb at 3.71 to 3.89 Å [1 more Rb at 4.41 Å]. Sb2 has 2 Sb at 2.91 and 2.93 Å (110° apart) and 8 Rb (5 at 3.75 to 3.95 and 3 at 4.48 to 4.55 Å) [1 more Rb at 4.77 Å].", "Formation energy: −0.550 eV per atom, from bcc Rb (space group Im-3m) and rhombohedral Sb (space group R-3m).", "Magnetism: no moments survive from a start with parallel spins.", "Band gap (LAK): 0.78 eV, direct, at Γ."]}, "run_times": {"this_calculation": ["VASP, LAK single point (16 atoms, 8 k-points, spin-polarised, light settings): 25 min on 4 vCPUs (Intel Xeon).", "The learned potential PET-OMat, finite-difference Hessian to precondition DFT's relaxation, 2 runs (16 atoms): 6 to 9 s each on 4 vCPUs.", "VASP, LAK relaxation, 2 runs (16 atoms): 37 min (36 k-points, 8 steps) and 38 min (18 k-points, 10 steps) on 16 vCPUs (AMD EPYC).", "VASP, LAK single point with band energies (16 atoms, 36 k-points, bands at 70 k-points): 36 min on 16 vCPUs (AMD EPYC).", "Together these used 31 vCPU-hours."]}}